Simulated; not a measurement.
{"formula": "ScNiZn4", "space_group": "C2/m", "property": "plasma frequency and Fermi velocity", "method": {"name": "r²SCAN", "program": "The DFT code and BoltzTraP2 26.3.1", "known_error": "In our tests on 28 metals, its plasma frequencies missed the measured ones by 13% in the median and were mostly too high, most of all in the magnets Fe and FeSn, at 1.7 and 2.6 times the measured."}, "notes": ["BoltzTraP2 interpolated the bands from 2444 irreducible k-points. The sums over the Fermi surface are at 300 K, without spin–orbit coupling. The plasma frequency is Drude's, unscreened. All electrons are taken to have one mean free path λ, which isn't calculated. Correlations that make electrons heavier are left out."], "caution": "The crystal's structure or ground state is in some doubt; see the notes after the results.", "values": {"plasma_frequency_eV": 4.64, "rms_fermi_velocity_1e5_m_per_s": 5.49, "resistivity_times_mean_free_path_1e-16_ohm_m2": 13.3, "lowest_plasma_frequency_eV": 3.88, "highest_plasma_frequency_eV": 5.01, "resistivity_times_mean_free_path_along_best_axis_1e-16_ohm_m2": 11.4, "resistivity_times_mean_free_path_along_worst_axis_1e-16_ohm_m2": 17.7}, "structure": {"cell": {"a": 11.866, "b": 5.215, "c": 6.186, "beta": 109.27}, "sites": [["Sc", "4i", 0.1859, 0, 0.3526], ["Ni", "4i", 0.4052, 0, 0.6411], ["Zn", "4g", 0, 0.2539, 0], ["Zn", "4i", 0.2868, 0, 0.9047], ["Zn", "8j", 0.0948, 0.248, 0.6911]], "relaxed_in": "r²SCAN", "starting_structure": "a calculated one from the Alexandria database"}, "ground_state": {"method": "r²SCAN", "program": "dft", "energy_above_hull_meV_per_atom": 68, "magnetic_order": "none"}, "notes_on_the_results": {"notes": ["The plasma frequency is 5.01 eV normal to the ab plane, 4.95 along b and 3.88 along a, with a root mean square of 4.64. On their own k-mesh, these sums have 0.41 states per eV and atom at the Fermi level.", "The resistivity times λ is 11.4 × 10⁻¹⁶ Ω m² at 5° from the normal to the ab plane, 12.4 along b and 17.7 at 5° from a, with a harmonic mean of 13.3.", "The remaining notes are on the crystal's structure and ground state.", "The crystal lies 68 meV per atom above another structure of this formula, one from our own calculations in space group P-62m."]}, "run_times": {"this_property": ["r²SCAN single point with band energies, 8 runs (12 atoms, 280 k-points): from 7 s (bands at 121 k-points) to 43 s (bands at 1,222 k-points) on 16 vCPUs, summing to 3.3 min.", "BoltzTraP2, band interpolation and Boltzmann transport, 4 runs (12 atoms, 6 bands): from 4 s (121 irreducible k-points) to 31 s (2,444 irreducible k-points) on 4 vCPUs (AMD EPYC), summing to 48 s.", "Together these used 56 vCPU-minutes."]}}